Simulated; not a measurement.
{"formula": "YAlSe3", "space_group": "Cm", "property": "electric field gradients and quadrupole couplings", "method": {"name": "r²SCAN+rVV10", "program": "dft", "known_error": "In our tests on 74 crystals, 83 quadrupole couplings of various elements lay typically 10% from the measured ones, and within 25% four times in five, though small ones can be far off."}, "notes": ["The gradients are for atoms at rest. Vzz is the tensor's principal value of largest size. A coupling is the size of eQVzz/h, for the isotope's tabulated quadrupole moment Q (Stone, IAEA, INDC(NDS)-0833, 2021). A site's number counts its element's sites in the structure's order.", "The remaining notes are on the crystal's structure and ground state.", "The gap in r²SCAN+rVV10 is typically 20 to 30% too narrow, by our tests."], "caution": "Some of these results are doubtful; see the notes after them.", "structure": {"cell": {"a": 21.001, "b": 3.839, "c": 6.574, "beta": 99.6}, "sites": [["Y", "2a", 0, 0, 0], ["Y", "2a", 0.1408, 0, 0.5755], ["Al", "2a", 0.4343, 0, 0.4286], ["Al", "2a", 0.7072, 0, 0.0727], ["Se", "2a", 0.2494, 0, 0.9222], ["Se", "2a", 0.4197, 0, 0.7745], ["Se", "2a", 0.5434, 0, 0.3461], ["Se", "2a", 0.5974, 0, 0.8756], ["Se", "2a", 0.7212, 0, 0.4352], ["Se", "2a", 0.8911, 0, 0.2347]], "relaxed_in": "r²SCAN+rVV10", "starting_structure": "a calculated one from the Alexandria database"}, "values": {"sites": {"Y1": {"Vzz_1e21_V_per_m2": 4.01, "asymmetry": 0.31}, "Y2": {"Vzz_1e21_V_per_m2": 3.74, "asymmetry": 0.3}, "Al1": {"Vzz_1e21_V_per_m2": 1.66, "asymmetry": 0.44, "Vzz_axis": "at 81° to its shortest bond (to Se)", "isotope": "27Al", "quadrupole_coupling_size_MHz": 5.9, "highest_NQR_line_MHz": 1.71}, "Al2": {"Vzz_1e21_V_per_m2": 1.81, "asymmetry": 0.32, "Vzz_axis": "at 80° to its shortest bond (to Se)", "isotope": "27Al", "quadrupole_coupling_size_MHz": 6.43, "highest_NQR_line_MHz": 1.89}, "Se1": {"Vzz_1e21_V_per_m2": 11.3, "asymmetry": 0.96}, "Se2": {"Vzz_1e21_V_per_m2": 14.6, "asymmetry": 0.02}, "Se3": {"Vzz_1e21_V_per_m2": 4.28, "asymmetry": 0.01}, "Se4": {"Vzz_1e21_V_per_m2": 4.13, "asymmetry": 0.03}, "Se5": {"Vzz_1e21_V_per_m2": 14.8, "asymmetry": 0.02}, "Se6": {"Vzz_1e21_V_per_m2": 11.2, "asymmetry": 0.84}}}, "ground_state": {"method": "r²SCAN+rVV10", "program": "dft", "energy_above_hull_meV_per_atom": 34, "magnetic_order": "none"}, "notes_on_the_results": {"notes": ["By Löwdin's projections, Al1's p orbital along the axis of Vzz holds 0.52 electrons, and the two across it 0.58 each on average; Al2's p orbital along the axis of Vzz holds 0.53 electrons, and the two across it 0.58 each on average. These counts move charge from anions to cations, so they compare only between sites with like neighbours, and to about 0.03 electron. In our tests an imbalance of under 0.2 electron followed the gradient poorly.", "Where the asymmetry is near 1, Vzz's sign and axis say little.", "The remaining notes are on the crystal's structure and ground state.", "Another structure of this formula, one from Alexandria in space group Pm, lies 9 meV per atom below the crystal."]}, "run_times": {"this_property": ["r²SCAN+rVV10 single point with electric field gradients (10 atoms, 160 k-points): 19 s on 16 vCPUs (Intel Xeon).", "r²SCAN+rVV10 single point (10 atoms, 160 k-points): 28 s on 16 vCPUs (Intel Xeon).", "Together these used 13 vCPU-minutes."]}}